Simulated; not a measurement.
{"formula": "SrAu2", "space_group": "Imma", "property": "electron–phonon coupling and superconductivity", "method": {"name": "Harmonic phonons and their coupling to the electrons by linear response in PBEsol, with spin–orbit coupling, and then the isotropic Eliashberg equations, with an assumed μ* of 0.13, the conventional value (arXiv:cond-mat/9604124), which we take at the phonons' root mean square energy", "program": "dft", "known_error": "In our tests on 11 heavy superconductors it gave 0.4 to 3.4 times the measured transition temperatures, and typically 0.8 times."}, "notes": ["The mesh of phonons stands for a supercell 12 Å wide. The electrons' smearing of 0.4 eV, with which the phonons were calculated, can hide a weak charge-density wave. For the sums over the Fermi surface, the phonons and their coupling were interpolated onto a much denser mesh.", "With an eighth of the points on the mesh for the Fermi surface, λ comes out within 1%. The full mesh's density of states is within 3% of the converged one. The phonons' own mesh wasn't refined. At q = (0, 0.5, 0.5) and q = (0.5, 0, 0.5) in the reciprocal axes of the cell that is given, where a distortion would double the primitive cell, the phonons are merely interpolated, so an instability there could be missed.", "A transition temperature of zero means that none was found down to 0.1 K.", "It's in PBEsol since we don't run r²SCAN's linear response with spin–orbit coupling."], "caution": "Some of these results are doubtful; see the notes after them.", "values": {"electron_phonon_coupling_lambda": 0.24, "lambda_by_the_element_that_moves": {"Sr": 0.05, "Au": 0.19}, "three_lowest_branches_share_of_lambda_percent": 27, "most_strongly_coupled_share_of_the_zone_that_gives_half_of_lambda_percent": 46, "superconducting_temperature_K": 0.0, "superconducting_temperature_at_other_mu_star_K": {"0.10": 0, "0.16": 0}, "superconducting_temperature_anisotropic_K": 0.0, "sommerfeld_coefficient_with_phonon_enhancement_mJ_per_K2_per_mol_of_formula_units": 2.8, "states_of_both_spins_at_fermi_level_per_eV_per_atom": 0.32, "plasma_energy_eV": 4.5, "root_mean_square_fermi_speed_1e6_m_per_s": 0.76, "coupling_weighted_logarithmic_mean_phonon_energy_meV": 7.6, "coupling_weighted_root_mean_square_phonon_energy_meV": 9.4, "lambda_times_mean_square_phonon_energy_meV2": 21, "phonon_energy_below_which_half_of_lambda_lies_meV": 6.7, "highest_phonon_energy_meV": 18}, "structure": {"cell": {"a": 4.761, "b": 7.549, "c": 8.247}, "sites": [["Sr", "4e", 0, 0.25, 0.0365], ["Au", "8h", 0, 0.0418, 0.6638]], "relaxed_in": "r²SCAN", "starting_structure": "a measured one from the Crystallography Open Database"}, "ground_state": {"method": "r²SCAN", "program": "dft", "energy_above_hull_meV_per_atom": 0, "magnetic_order": "none"}, "notes_on_the_results": {"notes": ["The values aren't for the structure given, but for the one to which it relaxes again in PBEsol without spin–orbit coupling, where its volume is 3.8% smaller."]}, "run_times": {"this_property": ["PBEsol single point, 2 runs (6 atoms): 5 s (75 k-points) and 13 s (648 k-points) on 4 vCPUs (AMD EPYC).", "PBEsol relaxation (6 atoms, 288 k-points, 5 steps): 16 s on 4 vCPUs (AMD EPYC).", "PBEsol+SOC DFPT electron–phonon coupling with its ground state, Boltzmann resistivity and Eliashberg equations (6 atoms, 432 k-points, 16-point q-mesh, 8,192-point fine k- and q-mesh): 3.2 h on 60 vCPUs (Intel Xeon).", "Together these used 190 vCPU-hours."]}}